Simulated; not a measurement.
{"formula": "Na2FeSn(PO4)3", "space_group": "C2", "property": "Bader charges", "method": {"name": "r²SCAN+U (U = 2.5 eV on Fe), with Bader's analysis of the density", "program": "our DFT code", "known_error": "In our tests on over 100 crystals, our DFT code's and VASP's mean charges of an element differed by 0.01 e in the median, and by about 0.3 e at most, in perchlorates, where our DFT code's match a calculation with all the electrons."}, "notes": ["Sites are numbered by element in the order of the structure's list, and are given only where an element's atoms differ by 0.05 e or more.", "A Bader charge is not an oxidation state: in a salt it's usually smaller, and in an alloy it also counts how the atoms share the space.", "Our own script averages the atoms' charges, and gives any maximum of the density on a bond between two like atoms of a non-metal or metalloid to those atoms.", "The values leave out spin–orbit coupling.", "The remaining notes are on the crystal's structure and ground state.", "In our tests on oxides, the gap in r²SCAN with a U missed measured ones by 0.5 eV on average, and was about as often too wide as too narrow.", "r²SCAN+U can choose the wrong magnetic order, or give one to a crystal that really has none."], "values": {"mean_charges_e": {"Na": 0.9, "Fe": 2.08, "Sn": 2.77, "P": 3.9, "O": -1.53}, "charges_of_unlike_sites_e": {"O1": -1.51, "O2": -1.54, "O3": -1.53, "O4": -1.53, "O5": -1.55, "O6": -1.52, "O7": -1.52, "O8": -1.55, "O9": -1.52, "O10": -1.53, "O11": -1.51, "O12": -1.56}, "mean_basin_volumes_Å3": {"Na": 8.7, "Fe": 7.5, "Sn": 9.4, "P": 2.8, "O": 16.1}}, "structure": {"cell": {"a": 15.083, "b": 8.716, "c": 8.894, "beta": 124.87}, "sites": [["Na", "4c", 0.1816, 0, -0.0075], ["Na", "4c", 0.2331, 0.6741, 0.24], ["Fe", "4c", 0.099, 0.6784, 0.7984], ["Sn", "4c", 0.1095, 0.1832, 0.3204], ["P", "2a", 0, 0.8883, 0], ["P", "2b", 0, 0.9733, 0.5], ["P", "4c", 0.1472, 0.3317, 0.0048], ["P", "4c", 0.149, 0.5314, 0.514], ["O", "4c", 0.0402, 0.5888, 0.3543], ["O", "4c", 0.0465, 0.2504, 0.844], ["O", "4c", 0.0682, 0.8783, 0.675], ["O", "4c", 0.0783, 0.9908, 0.1669], ["O", "4c", 0.0742, 0.7912, 0.9739], ["O", "4c", 0.0811, 0.0754, 0.4926], ["O", "4c", 0.1564, 0.3049, 0.1838], ["O", "4c", 0.1507, 0.5051, 0.9851], ["O", "4c", 0.1576, 0.3555, 0.5065], ["O", "4c", 0.1699, 0.5673, 0.6997], ["O", "4c", 0.236, 0.6074, 0.4981], ["O", "4c", 0.2417, 0.2586, 0.009]], "relaxed_in": "r²SCAN+U (U = 2.5 eV on Fe)", "starting_structure": "a calculated one from the Materials Project"}, "ground_state": {"method": "r²SCAN+U", "program": "our DFT code", "energy_above_hull_meV_per_atom": 2, "magnetic_order": "antiferromagnetic"}, "run_times": {"this_property": ["Our DFT code, r²SCAN+U single point with Bader charges (38 atoms, 96 k-points, spin-polarised): 3.5 min on 16 vCPUs (Intel Xeon)."]}}